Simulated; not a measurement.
{"property": "formation energy and charge levels of a defect in a 2D semiconductor or insulator", "host": "monolayer HfS₂ (1T)", "formula": "HfS2", "defect": "Re on a site of S", "symbol": "Re_S", "series": ["Atoms on a site of S, in monolayer HfS₂, with what is put in changing", "Monolayers with Re on the site of an anion, with the host changing"], "method": "Plane-wave PAW DFT in our DFT code, on a free-standing monolayer that repeats only in its plane, with no symmetry and no vibrations. r²SCAN+rVV10 made 101 rough relaxations in a cell of 36 sites at one k-point, from different sites, remade bonds, random moves and net spins, and from the lowest neutral shapes among 120 relaxations in a learned potential. The search had no starts from the learned potential PET-MAD. In 3,051 other cases its starts gave a neutral form over 0.1 eV (4% of a typical gap) below the other first starts' in 1.0%, and such a form of another defect in 2.4%. That test covered only neutral states. r²SCAN+rVV10 relaxed the lowest few at each charge in the main cell of 108 sites at Γ, and HSE06, which has no dispersion here, relaxed the lowest few of those, and each charge's shape at the next. r²SCAN+rVV10 also tried HSE06's lowest. rev-vdW-DF2 relaxed only r²SCAN+rVV10's lowest, or failing that HSE06's. Each of these three functionals has its own lattice, which is held. Forces were brought under 0.025 eV/Å. The charges from −2 to +2 were tried. The screened hybrid is a single point on HSE06's structure. It is r²SCAN with a share of exact exchange that follows the sheet's calculated screening, from 10% at short range to 100% at long range. Spin–orbit coupling is only in the values that name it, which are single points with any moment along the normal. Each listed charge's lowest state in the main cell was tested by our DFT code's search for lower electronic states. A charged cell is corrected to a lone defect by our own form of the dielectric-slab correction (after Komsa and others, Phys. Rev. X 4, 031044), with r²SCAN+rVV10's static polarisabilities and the far atoms' potentials.", "lab_check_and_known_error": "This kind missed its lab check for levels, sites and ionisation energies, and passed it for the type of doping. The levels were measured by tunnelling in Mo and W dichalcogenides on substrates, while these sheets are free, and are themselves uncertain by 0.1 to 0.35 eV. With spin–orbit shifts added, HSE06's one-electron levels missed 21 measured depths by 0.30 eV on average (14% of the gap, against a mark of 10%), mostly by being shallower, and ordered 87% of clearly different pairs rightly. Its charge transition levels missed 12 by 0.29 eV (15%), the screened hybrid's by 0.27 (14%), and both ordered only 55% rightly. HSE06 had the measured type of doping in 24 of 26 cases, and the site, shape or spin in 10 of 14, some of them measured on thicker crystals, and two hosts' ionisation energies missed by 3% on average. Before doubtful measurements were set aside those were 25 of 29, 10 of 15 and, for three hosts, 6%. No formation energy was checked against a measurement. In r²SCAN+rVV10, and mostly in Mo and W dichalcogenides, a cell about twice as large moved formation energies and levels by 0.02 eV on average (under 1% of the mean energy or gap), though a shallow carrier's can move by 0.2. In that functional VASP repeated 49 formation energies to 0.02 eV on average (0.7% of their mean size), and 99 levels to under 0.01 eV (0.3% of the gap). In 59 cases from across this kind, a search with three times the starts found an HSE06 state that was over 0.1 eV lower (4% of a typical gap) at 10 of 195 charges, by up to 0.85 eV, though at none in a Mo or W dichalcogenide.", "definitions": "A defect counts as named while its guests stay near their sites and no other atom leaves its own by most of a bond. Other defects of the same atoms, such as swaps, weren't searched in full. Charge transition levels are thermodynamic, between the lowest shapes and spins found at each charge, and include the weakly screened energy of charging a sheet in vacuum. Of the band gaps, only the screened hybrid's and G₀W₀'s have that energy too, so a level just beyond another method's edge (a negative depth) can be inside a free sheet's gap. The screened hybrid's depths can be a few tenths of an eV too large, as its gap is mostly wider than G₀W₀'s and lacks spin–orbit coupling. A substrate or a dielectric would narrow the gap, and make donors and acceptors shallower. A carrier spreads over the cell if its mean weight on the outer half of the atoms is over 60% of that on all. A charge that is only such a carrier isn't counted, and a method that doesn't hold a charge has no value for its levels. A defect that is positive at mid-gap acts as a donor, and one that is negative as an acceptor, while a neutral one may still be a deep trap. There two charges are given where a level lies within 0.1 eV, and a neutral defect's spread carrier counts as given up. The screening length is 2π times the in-plane polarisability. One-electron levels are Kohn–Sham eigenvalues above that method's valence band, aligned by the far atoms with no charge correction. They're among the ten bands on either side of the last filled one, less those that spread over the cell. Without spin or spin–orbit coupling each holds two electrons. HSE06's solid reservoirs have r²SCAN+rVV10's cells, which are scaled to its own minimum unless they hold layers, chains or molecules. In a limit that is rich in one of the host's elements, the monolayer sets the other's, and no further compound is considered. A method in which the monolayer is unstable against its elements has no such limits. Heights count from the bent sheet, and nearest atoms are in Å from the defect's middle, with z along the normal. Moments are Hirshfeld's. A small v is a vacancy.", "notes": ["HSE06 suits metals poorly, so its formation energies that rest on metallic Re are less sure, though the levels don't rest on that. In HSE06, r²SCAN+rVV10 and rev-vdW-DF2 that metal has a cohesion of about 6.8, 8.0 and 8.1 eV an atom.", "Re_S(-2) ended with another shape in rev-vdW-DF2 than it started with.", "The charge +3 wasn't tried, and may be stable too."], "host_values": {"lattice_constants_Å": {"HSE06": [3.649], "r²SCAN+rVV10": [3.633], "rev-vdW-DF2": [3.629]}, "bonds_in_HSE06_Å": {"Hf–S": [2.55]}, "band_gap_eV": {"HSE06": 2.18, "screened hybrid": 3.05, "r²SCAN+rVV10": 1.63, "rev-vdW-DF2": 1.22, "r²SCAN+rVV10 with spin–orbit coupling": 1.56, "G₀W₀ from r²SCAN, on HSE06's structure": 3.04}, "valence_band_from_the_vacuum_eV": {"HSE06": -7.06, "screened hybrid": -7.5, "r²SCAN+rVV10": -6.71, "rev-vdW-DF2": -6.52, "r²SCAN+rVV10 with spin–orbit coupling": -6.64}, "static_screening_length_in_r²SCAN+rVV10_Å": 101.8, "carriers_trapped_by_the_perfect_sheet": {"about": "In the same cells and methods, the sheet with no defect was searched for a pair of holes or of electrons that traps itself, from joined atoms and broken bonds, and in HSE06 for a single carrier, from a few distortions. A positive depth means that they are lower trapped than in the band, and a negative one that the state is metastable. No barrier to trapping was calculated, and none of this was checked against a measurement.", "states": [{"carriers": "two holes", "structure_in_HSE06": "Of the host's atoms, these have drawn together: S–S from 3.65 to 2.09 Å. Of the host's atoms, these have drawn apart: Hf–S from 2.55 to 3.66 Å (×2). The sheet bends by 0.2 Å across the cell.", "transition": "(+2/0)", "above_the_valence_band_eV": {"HSE06": -0.27, "screened hybrid": 0.06, "r²SCAN+rVV10": -0.7}}]}, "formation_energy_eV_per_formula_unit": {"HSE06": -5.32, "r²SCAN+rVV10": -5.21, "rev-vdW-DF2": -4.72}}, "formation_energy_when_neutral_eV": {"from hcp Re and α-S": {"HSE06": 7.23, "r²SCAN+rVV10": 7.49, "rev-vdW-DF2": 6.88}, "on the two limits": "They are lower bounds, since a guest's own compounds with the host's elements may form first, which can raise them by several eV.", "Hf-rich, with Re from hcp Re": {"HSE06": 4.57, "r²SCAN+rVV10": 4.88, "rev-vdW-DF2": 4.52}, "S-rich, with Re from hcp Re": {"HSE06": 7.23, "r²SCAN+rVV10": 7.49, "rev-vdW-DF2": 6.88}}, "charge_with_the_Fermi_level_at_mid_gap": {"HSE06": "+1", "screened hybrid": "+1", "r²SCAN+rVV10": "+1", "rev-vdW-DF2": "+1 or 0"}, "charges_stable_within_the_gap": {"HSE06": [2, 1, 0, -1], "screened hybrid": [2, 1, 0, -1, -2]}, "charge_transition_levels": [{"transition": "(+2/+1)", "from_the_vacuum_eV": {"HSE06": -6.2, "screened hybrid": -6.24, "r²SCAN+rVV10": -6.29, "rev-vdW-DF2": -6.44, "r²SCAN+rVV10 with spin–orbit coupling": -6.28}, "above_the_valence_band_eV": {"HSE06": 0.86, "screened hybrid": 1.25, "r²SCAN+rVV10": 0.42, "rev-vdW-DF2": 0.08, "r²SCAN+rVV10 with spin–orbit coupling": 0.36}, "below_the_conduction_band_eV": {"HSE06": 1.32, "screened hybrid": 1.8, "r²SCAN+rVV10": 1.21, "rev-vdW-DF2": 1.14, "r²SCAN+rVV10 with spin–orbit coupling": 1.2}}, {"transition": "(+1/0)", "from_the_vacuum_eV": {"HSE06": -5.58, "screened hybrid": -5.62, "r²SCAN+rVV10": -5.69, "rev-vdW-DF2": -5.94, "r²SCAN+rVV10 with spin–orbit coupling": -5.7}, "above_the_valence_band_eV": {"HSE06": 1.48, "screened hybrid": 1.88, "r²SCAN+rVV10": 1.02, "rev-vdW-DF2": 0.58, "r²SCAN+rVV10 with spin–orbit coupling": 0.94}, "below_the_conduction_band_eV": {"HSE06": 0.7, "screened hybrid": 1.18, "r²SCAN+rVV10": 0.61, "rev-vdW-DF2": 0.65, "r²SCAN+rVV10 with spin–orbit coupling": 0.62}}, {"transition": "(0/-1)", "from_the_vacuum_eV": {"HSE06": -5.25, "screened hybrid": -5.32, "r²SCAN+rVV10": -5.25, "rev-vdW-DF2": -5.3, "r²SCAN+rVV10 with spin–orbit coupling": -5.25}, "above_the_valence_band_eV": {"HSE06": 1.81, "screened hybrid": 2.17, "r²SCAN+rVV10": 1.46, "rev-vdW-DF2": 1.21, "r²SCAN+rVV10 with spin–orbit coupling": 1.39}, "below_the_conduction_band_eV": {"HSE06": 0.37, "screened hybrid": 0.88, "r²SCAN+rVV10": 0.17, "rev-vdW-DF2": 0.01, "r²SCAN+rVV10 with spin–orbit coupling": 0.18}}, {"transition": "(-1/-2)", "from_the_vacuum_eV": {"HSE06": -4.64, "screened hybrid": -4.8, "r²SCAN+rVV10": -4.81, "rev-vdW-DF2": -4.94, "r²SCAN+rVV10 with spin–orbit coupling": -4.76}, "above_the_valence_band_eV": {"HSE06": 2.42, "screened hybrid": 2.69, "r²SCAN+rVV10": 1.9, "rev-vdW-DF2": 1.58, "r²SCAN+rVV10 with spin–orbit coupling": 1.88}, "below_the_conduction_band_eV": {"HSE06": -0.23, "screened hybrid": 0.36, "r²SCAN+rVV10": -0.27, "rev-vdW-DF2": -0.36, "r²SCAN+rVV10 with spin–orbit coupling": -0.32}}], "agreement_of_the_methods": "HSE06, r²SCAN+rVV10 and rev-vdW-DF2 agree on the sign of the formation energy from the elements, and span 0.61 eV, or 8% of the largest. HSE06, screened hybrid, r²SCAN+rVV10 and rev-vdW-DF2 agree on its charge at mid-gap, though a level lies close to there. From the vacuum, the 4 functionals' (+2/+1) levels span 0.24 eV, or 11% of HSE06's gap. From the vacuum, the 4 functionals' (+1/0) levels span 0.36 eV, or 16% of HSE06's gap. From the vacuum, the 4 functionals' (0/-1) levels span 0.07 eV, or 3% of HSE06's gap. From the vacuum, the 4 functionals' (-1/-2) levels span 0.30 eV, or 14% of HSE06's gap.", "states": [{"charge": 2, "method": "HSE06", "net_spin_μB": 3, "structure": "One S lies 0.25 Å outwards and 1.06 Å sideways from a site of S, with 1 Re at 2.40 Å and 2 Hf at 2.49 and 2.60 Å. From it, that site's other neighbours are 1 Hf at 3.78 Å. One Re lies 0.12 Å beyond the sheet's outer plane of atoms, in a hollow, with 3 S at 2.36, 2.40 and 2.44 Å and 3 Hf at 2.61, 3.23 and 3.28 Å. A site of S is empty, and around it Hf–Hf is 3.65, 3.70 and 3.74 Å, against 3.65 Å in the perfect sheet. Those two sites are 3.65 Å apart, in one plane of atoms. Of the host's atoms, these have drawn apart: Hf–S from 2.55 to 3.70 Å. The sheet bends by 0.4 Å across the cell.", "largest_moments_μB": ["Re 2.31", "S 0.13", "S 0.12", "S 0.11", "Hf -0.07", "Hf 0.06"], "Bader_charges_e": ["S -1.03", "Re +0.20"], "one_electron_levels_in_the_gap_eV": {"HSE06": ["0.03: up, filled, 60% on S, 31% on Re, 9% on Hf", "0.72: up, filled, 38% on Re, 35% on S, 27% on Hf", "0.56: down, filled, 37% on S, 33% on Re, 30% on Hf", "2.07: down, empty, 39% on Hf, 38% on S, 23% on Re"], "r²SCAN+rVV10 with spin–orbit coupling": ["0.05: filled", "0.34: filled", "0.58: filled", "1.34: empty", "1.48: empty"]}, "charge_correction_eV": 1.95, "nearest_atoms": ["S -1.57 0.30 1.40", "Re 0.50 -0.89 1.16", "S -0.85 -2.81 1.49", "S 2.53 -2.21 0.83", "Hf -0.66 1.62 -0.52", "Hf -2.43 -1.61 -0.13", "Hf 1.17 -1.44 -1.30", "Hf -4.62 1.77 -0.27", "Hf 3.03 1.70 -0.44", "S -0.68 3.59 1.12", "S -4.33 -0.45 -1.39", "S 2.85 3.61 1.18", "S 4.58 0.58 1.17", "S -0.98 -0.46 -2.02", "S -4.35 3.67 1.32", "S -6.14 0.65 1.38", "S -4.30 -2.53 1.35", "S -2.64 2.65 -1.59", "S 1.15 2.72 -1.78"], "next_states_found": [{"higher_by_eV": {"HSE06": 0.16}, "net_spin_μB": 1, "structure": "One S lies 0.28 Å outwards and 1.01 Å sideways from a site of S, with 1 Re at 2.42 Å and 2 Hf at 2.48 and 2.60 Å. From it, that site's other neighbours are 1 Hf at 3.74 Å. One Re lies 0.17 Å beyond the sheet's outer plane of atoms, in a hollow, with 3 S at 2.31, 2.42 and 2.49 Å and 3 Hf at 2.54, 3.09 and 3.48 Å. A site of S is empty, and around it Hf–Hf is 3.54, 3.74 and 3.78 Å, against 3.65 Å in the perfect sheet. Those two sites are 3.65 Å apart, in one plane of atoms. Of the host's atoms, these have drawn apart: Hf–S from 2.55 to 3.32 Å. The sheet bends by 0.5 Å across the cell."}]}, {"charge": 1, "method": "HSE06", "net_spin_μB": 2, "structure": "One S lies 0.27 Å outwards and 1.06 Å sideways from a site of S, with 1 Re at 2.42 Å and 2 Hf at 2.47 and 2.61 Å. From it, that site's other neighbours are 1 Hf at 3.80 Å. One Re lies 0.09 Å outwards and 1.14 Å sideways from a site of S, with 3 S at 2.42, 2.46 and 2.56 Å and 4 Hf at 2.54, 2.95, 3.17 and 3.62 Å. Those two sites are 3.65 Å apart, in one plane of atoms. Of the host's atoms, these have drawn apart: Hf–S from 2.55 to 3.01 Å. The sheet bends by 0.4 Å across the cell.", "largest_moments_μB": ["Re 1.59", "Hf 0.10", "S 0.08", "S 0.06", "Hf -0.06"], "Bader_charges_e": ["S -1.02", "Re -0.15"], "one_electron_levels_in_the_gap_eV": {"HSE06": ["0.04: up, filled, 49% on Re, 40% on S, 11% on Hf", "0.18: up, filled, 45% on Re, 41% on S, 14% on Hf", "0.55: up, filled, 47% on Re, 33% on S, 20% on Hf", "0.31: down, filled, 39% on S, 38% on Re, 24% on Hf", "0.65: down, filled, 46% on Re, 31% on S, 22% on Hf", "2.10: down, empty, 45% on Hf, 37% on S, 18% on Re"], "r²SCAN+rVV10 with spin–orbit coupling": ["0.09: filled", "0.15: filled", "0.41: filled", "0.52: filled", "1.36: empty"]}, "charge_correction_eV": 0.51, "nearest_atoms": ["S -1.14 0.38 1.37", "Re 1.14 -0.38 1.12", "S -0.13 -2.48 1.01", "Hf -0.22 1.67 -0.52", "Hf 3.25 1.61 -0.18", "Hf 1.57 -1.35 -1.20", "S 3.02 -2.10 0.89", "Hf -2.02 -1.44 -0.28", "Hf -4.18 1.89 -0.32", "S -0.30 3.68 1.14", "S 3.25 3.71 1.29", "S -3.81 -2.40 1.27", "S -5.69 0.76 1.35", "S -3.94 3.77 1.30", "S 5.07 0.61 1.26", "S -3.95 -0.31 -1.49", "S -0.54 -0.35 -2.11", "S -2.22 2.77 -1.62", "S 1.63 2.83 -1.70"], "next_states_found": [{"higher_by_eV": {"HSE06": 0.07}, "net_spin_μB": 2, "structure": "One Re lies 1.18 Å from the sheet's middle plane, with 3 S at 2.41 and 2.44 (×2) Å and 4 Hf at 2.69 (×2), 2.93 and 3.71 Å. A site of S is empty, and around it Hf–Hf is 3.69 (×2) and 4.29 Å, against 3.65 Å in the perfect sheet. The sheet bends by 0.2 Å across the cell."}, {"higher_by_eV": {"HSE06": 0.14}, "net_spin_μB": 0, "structure": "One Re lies 0.16 Å outwards and 1.22 Å sideways from a site of S, with 3 S at 2.36, 2.46 and 2.63 Å and 4 Hf at 2.52, 2.85, 3.51 and 3.58 Å. Of the host's atoms, these have drawn apart: Hf–S from 2.55 to 3.62 Å. The sheet bends by 0.5 Å across the cell. Its moments are opposed (a broken-symmetry state), so this isn't a true gap between multiplets."}]}, {"charge": 0, "method": "HSE06", "net_spin_μB": 1, "structure": "One Re lies 1.09 Å sideways from a site of S, with 3 S at 2.45, 2.48 and 2.62 Å and 4 Hf at 2.49, 2.79, 2.98 and 3.57 Å. Of the host's atoms, these have drawn apart: Hf–S from 2.55 to 3.64 Å. The sheet bends by 0.4 Å across the cell.", "largest_moments_μB": ["Re 0.73", "Hf 0.16", "S 0.06"], "Bader_charges_e": ["Re -0.39"], "one_electron_levels_in_the_gap_eV": {"HSE06": ["0.04: up, filled, 46% on S, 34% on Re, 20% on Hf", "0.23: up, filled, 44% on Re, 35% on S, 20% on Hf", "0.54: up, filled, 55% on Re, 30% on S, 15% on Hf", "0.87: up, filled, 43% on Re, 32% on S, 24% on Hf", "0.23: down, filled, 39% on Re, 37% on S, 24% on Hf", "0.44: down, filled, 45% on Re, 32% on S, 22% on Hf", "1.06: down, filled, 46% on Re, 32% on S, 22% on Hf"], "r²SCAN+rVV10 with spin–orbit coupling": ["0.07: filled", "0.14: filled", "0.25: filled", "0.44: filled", "0.71: filled", "0.86: filled", "1.55: empty"]}, "nearest_atoms": ["Re 0.00 0.00 1.06", "Hf 0.57 -2.69 -0.08", "S -1.23 2.12 0.93", "S 1.81 1.68 1.34", "Hf -1.10 0.17 -1.17", "S -2.50 -0.79 0.92", "Hf 2.30 0.15 -0.53", "S 2.41 -3.87 1.32", "S 4.16 -0.78 1.15", "Hf 0.61 3.23 -0.35", "S -1.20 -3.91 1.28", "S 0.81 1.46 -2.22", "S 2.44 -2.04 -1.70", "S -1.13 -2.19 -1.97"], "next_states_found": [{"higher_by_eV": {"HSE06": 0.02}, "net_spin_μB": 1, "structure": "One Re lies 0.40 Å inwards and 1.20 Å sideways from a site of S, with 3 S at 2.45 and 2.54 (×2) Å and 4 Hf at 2.60 (×2) and 3.06 (×2) Å. The sheet bends by 0.3 Å across the cell."}, {"higher_by_eV": {"HSE06": 0.13}, "net_spin_μB": 3, "structure": "One Re lies 0.19 Å outwards and 0.89 Å sideways from a site of S, with 3 Hf at 2.55 and 2.95 (×2) Å and 2 S at 2.61 Å. The sheet bends by 0.3 Å across the cell."}]}, {"charge": -1, "method": "HSE06", "net_spin_μB": 0, "structure": "One Re lies 0.45 Å inwards and 1.11 Å sideways from a site of S, with 3 S at 2.45 and 2.62 (×2) Å and 4 Hf at 2.54 (×2), 2.77 and 3.10 Å. The sheet bends by 0.3 Å across the cell.", "Bader_charges_e": ["Re -0.61"], "one_electron_levels_in_the_gap_eV": {"HSE06": ["0.15: filled, 44% on Re, 34% on S, 22% on Hf", "0.23: filled, 37% on Re, 36% on S, 26% on Hf", "0.46: filled, 44% on S, 29% on Re, 27% on Hf", "0.76: filled, 48% on Re, 27% on S, 25% on Hf", "1.06: filled, 37% on Re, 33% on Hf, 29% on S"], "r²SCAN+rVV10 with spin–orbit coupling": ["0.04 (×2): filled", "0.11 (×2): filled", "0.33 (×2): filled", "0.58 (×2): filled", "0.89 (×2): filled"]}, "charge_correction_eV": 0.41, "nearest_atoms": ["Re -0.48 -0.28 0.72", "Hf 1.82 1.05 -0.06", "S -1.30 -0.75 -1.54", "Hf 0.75 -2.02 -0.66", "Hf -1.38 1.66 -0.66", "S -1.09 -2.79 1.18", "S -2.96 0.44 1.18", "Hf -3.09 -1.78 -0.04", "S 3.94 0.17 1.27", "S 2.12 3.33 1.27", "S -1.41 3.49 1.09", "S 2.31 -2.97 1.09", "S 2.50 -0.76 -1.80", "S 0.59 2.55 -1.80"], "next_states_found": [{"higher_by_eV": {"HSE06": 0.14}, "net_spin_μB": 2, "structure": "One Re lies 0.11 Å outwards and 0.86 Å sideways from a site of S, with 3 Hf at 2.50 and 2.73 (×2) Å and 2 S at 2.61 Å. The sheet bends by 0.3 Å across the cell."}, {"higher_by_eV": {"HSE06": 0.14}, "net_spin_μB": 2, "structure": "One Re lies 0.11 Å outwards and 0.95 Å sideways from a site of S, with 4 Hf at 2.57 (×2), 3.01 and 3.54 Å and 2 S at 2.61 Å. The sheet bends by 0.4 Å across the cell."}]}, {"charge": -2, "method": "HSE06", "net_spin_μB": 1, "structure": "One Re lies 0.27 Å outwards and 0.14 Å sideways from a site of S, with 3 Hf at 2.54 and 2.57 (×2) Å.", "largest_moments_μB": ["Re 0.96"], "Bader_charges_e": ["Re -0.99"], "one_electron_levels_in_the_gap_eV": {"HSE06": ["0.17: up, filled, 44% on Re, 38% on S, 18% on Hf", "0.30 (×2): up, filled, 49% on Re, 28% on S, 24% on Hf", "0.51: up, filled, 59% on Re, 21% on Hf, 20% on S", "0.45: down, filled, 52% on Re, 25% on Hf, 23% on S", "0.49: down, filled, 52% on Re, 26% on Hf, 22% on S", "0.81 (×2): down, filled, 49% on Re, 30% on Hf, 22% on S", "2.15: down, empty, 47% on Hf, 30% on S, 23% on Re"], "r²SCAN+rVV10 with spin–orbit coupling": ["0.06: filled", "0.11: filled", "0.18: filled", "0.38: filled", "0.43: filled", "0.62 (×2): filled", "0.74: filled", "1.45: empty"]}, "charge_correction_eV": 1.82, "nearest_atoms": ["Re 0.00 0.00 1.61", "Hf 1.65 1.09 -0.03", "Hf -1.65 1.09 -0.03", "Hf 0.00 -1.78 -0.20", "S -1.80 -2.97 1.34", "S 1.81 -2.97 1.34", "S -1.81 3.28 1.40", "S 1.81 3.28 1.40", "S -3.66 0.12 1.38", "S 3.66 0.12 1.38", "S 0.00 2.30 -1.55", "S 1.91 -0.91 -1.63", "S -1.91 -0.91 -1.63"]}], "lowest_neutral_shapes_of_the_search": [{"method": "r²SCAN+rVV10, roughly, in the small cell", "above_the_lowest_eV": 0.0, "net_spin_μB": 1, "structure": "One Re lies 0.37 Å inwards and 1.22 Å sideways from a site of S, with 3 S at 2.45, 2.52 and 2.57 Å and 4 Hf at 2.58 (×2) and 3.09 (×2) Å."}, {"method": "r²SCAN+rVV10, roughly, in the small cell", "above_the_lowest_eV": 0.07, "net_spin_μB": 1, "structure": "One Re lies 0.09 Å outwards and 1.06 Å sideways from a site of S, with 3 S at 2.49 (×2) and 2.67 Å and 4 Hf at 2.49, 2.77, 2.97 and 3.60 Å. Of the host's atoms, these have drawn apart: Hf–S from 2.54 to 3.65 Å. The sheet bends by 0.2 Å across the cell."}, {"method": "r²SCAN+rVV10, roughly, in the small cell", "above_the_lowest_eV": 0.12, "net_spin_μB": 3, "structure": "One Re lies 0.21 Å outwards and 0.86 Å sideways from a site of S, with 3 Hf at 2.55 and 2.91 (×2) Å and 2 S at 2.64 Å. The sheet bends by 0.2 Å across the cell."}, {"method": "r²SCAN+rVV10, roughly, in the small cell", "above_the_lowest_eV": 0.12, "net_spin_μB": 1, "structure": "One Re lies 0.23 Å outwards and 1.17 Å sideways from a site of S, with 2 S at 2.44 and 2.49 Å and 4 Hf at 2.60, 2.62, 3.45 and 3.55 Å. The sheet bends by 0.2 Å across the cell."}], "run_times": ["r²SCAN+rVV10 single point in our DFT code (36 atoms): 14 s on 4 vCPUs (AMD EPYC).", "r²SCAN+rVV10 rough relaxations of the search, up to eight in turn, in our DFT code, 22 runs (36 atoms): 92 to 2,474 s each on 4 vCPUs (AMD EPYC 9755).", "relaxations with a learned potential, and not DFT (36 atoms): 8 s on one shared H100.", "r²SCAN+rVV10 single point in our DFT code, 7 runs (108 atoms): 43 to 217 s each on 16 vCPUs (AMD EPYC, AMD EPYC 9755).", "r²SCAN+rVV10 relaxation in our DFT code, 19 runs (108 atoms): 220 to 928 s each on 16 vCPUs (AMD EPYC 9755, Intel Xeon 6975P-C).", "HSE06 single point in our DFT code (108 atoms): 17 s on one H200.", "HSE06 relaxation in our DFT code, 23 runs (108 atoms): 15 to 48 s each on one H100.", "r²SCAN+rVV10 search for a lower electronic state in our DFT code, 9 runs (108 atoms): 450 to 2,881 s each on 16 vCPUs (AMD EPYC 9755).", "HSE06 search for a lower electronic state in our DFT code, 9 runs (108 atoms): 35 to 121 s each on one H100.", "screened hybrid single point in our DFT code (108 atoms): 38 s on one H200.", "screened hybrid single point with a search for a lower electronic state in our DFT code, 5 runs (108 atoms): 64 to 172 s each on one H100.", "rev-vdW-DF2 single point in our DFT code (108 atoms): 30 s on 16 vCPUs (AMD EPYC).", "rev-vdW-DF2 relaxation with a search for a lower electronic state in our DFT code, 5 runs (108 atoms): 169 to 605 s each on 16 vCPUs (AMD EPYC 9755, Intel Xeon 6975P-C).", "r²SCAN+rVV10 spin–orbit single point in our DFT code (108 atoms): 22 s on one H100.", "r²SCAN+rVV10 spin–orbit single point with a search for a lower electronic state in our DFT code, 5 runs (108 atoms): 21 to 45 s each on one H100."]}